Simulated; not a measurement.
{"formula": "ScNi4As2", "space_group": "P4_2/mnm", "property": "phonon-limited electrical resistivity", "method": {"name": "Harmonic phonons and their coupling to the electrons by linear response in r²SCAN, without spin–orbit coupling, and then the Boltzmann equation, whose result our own script scales to the converged plasma energy", "program": "dft", "known_error": "In our tests it gave 0.35 to 1.6 times the measured resistivities of 37 compounds, and typically 0.85 times."}, "notes": ["The mesh of phonons stands for a supercell 12 Å wide. The electrons' smearing of 0.4 eV, with which the phonons were calculated, can hide a weak charge-density wave. For the sums over the Fermi surface, the phonons and their coupling were interpolated onto a much denser mesh.", "The resistivity that is given without an axis is the inverse of the conductivity's mean over directions, the mean free path is a mean too, and the plasma energy a root mean square.", "In our tests on 20 superconductors, λ in r²SCAN was typically 1.5 times the value inferred from experiment."], "caution": "Some of these results are doubtful; see the notes after them.", "values": {"resistivity_300K_microohm_cm": 36, "resistivity_by_axis_300K_microohm_cm": {"a": 54, "c": 22}, "resistivity_rise_300K_percent_per_K": 0.37, "resistivity_77K_microohm_cm": 5.4, "resistivity_of_8nm_wire_along_best_of_three_axes_300K_microohm_cm": 29, "current_weighted_mean_free_path_300K_nm": 5.3, "drude_lifetime_300K_fs": 16, "electronic_thermal_conductivity_by_wiedemann_franz_300K_W_per_m_K": 20, "plasma_energy_eV": 2.9, "plasma_energy_by_axis_eV": {"a": 2.4, "c": 3.8}, "root_mean_square_fermi_speed_1e6_m_per_s": 0.29, "states_of_both_spins_at_fermi_level_per_eV_per_atom": 0.52, "electron_phonon_coupling_lambda": 0.26, "transport_electron_phonon_coupling": 0.26, "phonon_energy_below_which_half_of_the_transport_coupling_lies_meV": 18, "phonon_energy_below_which_half_of_the_resistivity_at_77K_lies_meV": 15}, "structure": {"cell": {"a": 7.046, "c": 3.71}, "sites": [["Sc", "2a", 0, 0, 0], ["Ni", "8i", 0.1551, 0.589, 0], ["As", "4f", 0.2827, 0.2827, 0]], "relaxed_in": "r²SCAN", "starting_structure": "a calculated one from the Materials Project"}, "ground_state": {"method": "r²SCAN", "program": "dft", "energy_above_hull_meV_per_atom": 0, "magnetic_order": "none"}, "notes_on_the_results": {"notes": ["The density of states is averaged over much less than 0.1 eV, and a mean over that range differs from it.", "In μΩ cm, the resistivity is 1207 times the transport coupling, λ_tr, over the square of the plasma energy in eV, times 0.95 for how fully 300 K excites the phonons, and times 1.04 for the rest: the current favours the states that scatter least, and the bands change within kT of the Fermi level. The rise with temperature and the value at 77 K are by Ziman's formula, which at 77 K lay 10 to 80% above the full Boltzmann equation in our tests.", "The wire is a square one along c, the best of three directions at right angles, whose walls scatter every electron diffusely. Wires in other directions may differ: in our two tests on cubic metals, they gave up to 7% more in NiAl, and about twice as much in ReO₃.", "The mean free path isn't scaled to the converged plasma energy, and its convergence with the mesh for the Fermi surface wasn't checked. With an eighth of the points on the mesh for the Fermi surface, the resistivity comes out within 1%, and the wire's differs by 1%. The full mesh's density of states is within 3% of the converged one. The phonons' own mesh wasn't refined. At q = (0.5, 0, 0) and q = (0.5, 0, 0.5) in the reciprocal axes of the cell that is given, where a distortion would double the primitive cell, the phonons are merely interpolated, so an instability there could be missed."]}, "run_times": {"this_property": ["r²SCAN single point, 2 runs (14 atoms): 4 s (48 k-points) and 13 s (450 k-points) on 4 vCPUs (AMD EPYC).", "r²SCAN relaxation (14 atoms, 216 k-points, 2 steps): 8 s on 16 vCPUs (AMD EPYC).", "r²SCAN DFPT electron–phonon coupling with its ground state, Boltzmann resistivity and Eliashberg equations (14 atoms, 216 k-points, 8-point q-mesh, 4,096-point fine k- and q-mesh): 73 min on 60 vCPUs (Intel Xeon).", "Together these used 73 vCPU-hours."]}}